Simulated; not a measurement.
{"formula": "LaNiRhGaAs", "space_group": "P4/nmm", "property": "orbital make-up of the electronic states", "method": {"name": "r²SCAN, with Löwdin's projections of the states", "program": "our DFT code", "known_error": "In our tests on 61 crystals, our DFT code and VASP agreed within 0.05 eV on a centre and 1 point on a share nine times in ten, but another choice of orbitals often changes a share by 10 to 60% of itself, and typically moves a centre by 0.1 eV, or by 0.3 for an early metal's d and 0.7 for a metal's p."}, "notes": ["Our DFT code projects the states on free atoms' orbitals, made orthogonal by Löwdin's method, and our own script averages over energy, so counts and shares are approximate.", "A shell's centre is the mean energy of the middle 80% of its filled states, over all its element's atoms, and its marks are the means around their 10% and 90% points. Its count includes its share of the bonds, so a formally empty shell has one too.", "Energies are from the Fermi level, and states are counted down to −12 eV, or −17 for La 5d, Ga 4s, Ga 4p, As 4s and As 4p. A shell may have gaps between its marks, so its centre is a mean and needn't be a level. Weight in a distant band can pull a mark far out, and the centre too.", "Densities of states are of both spins, and are converged to about 5%, except beside narrow peaks and in dips. Those at the Fermi level are averaged over about 0.1 eV, so beside a steep edge they take in its tail.", "The rest of the states lies in shells that aren't named, such as most elements' outer s, or in no orbital, as between the atoms. Most metals' empty p shells aren't projected on, so their neighbours' counts and shares take in part of that weight.", "The d shell of La is wide enough to take in part of the neighbours' states, so its weight in the filled states and at the Fermi level can be too high.", "The f shell of La is empty in the free atom, so its count is mixed in from other states, and its weight in the filled states and at the Fermi level depends much on the projection."], "values": {"filled_shells": {"La 5d": {"electrons_per_atom": 2.1, "centre_eV": -2.75, "lower_mark_eV": null, "upper_mark_eV": -0.3}, "La 4f": {"electrons_per_atom": 0.2, "centre_eV": -1.86, "lower_mark_eV": -4.8, "upper_mark_eV": -0.2}, "Ni 3d": {"electrons_per_atom": 8.9, "centre_eV": -1.7, "lower_mark_eV": -3.4, "upper_mark_eV": -0.4}, "Rh 4d": {"electrons_per_atom": 8.4, "centre_eV": -2.49, "lower_mark_eV": -4.4, "upper_mark_eV": -1.2}, "Ga 4s": {"electrons_per_atom": 1.1, "centre_eV": -6.8, "lower_mark_eV": -8.7, "upper_mark_eV": -2.7}, "Ga 4p": {"electrons_per_atom": 2.0, "centre_eV": -3.25, "lower_mark_eV": null, "upper_mark_eV": -0.4}, "As 4s": {"electrons_per_atom": 1.5, "centre_eV": -11.64, "lower_mark_eV": -12.2, "upper_mark_eV": -8.8}, "As 4p": {"electrons_per_atom": 3.7, "centre_eV": -4.0, "lower_mark_eV": -5.5, "upper_mark_eV": -1.1}}, "states_at_the_fermi_level_per_eV_per_atom": 0.8, "mean_states_per_eV_per_atom_in_ranges_from_the_fermi_level": {"−1.5 to 0 eV": 0.89, "−0.3 to 0 eV": 0.95, "0 to 0.3 eV": 0.58, "0 to 1.5 eV": 0.43}, "shares_at_the_fermi_level_percent": {"Ni 3d": 29, "La 5d": 19, "Rh 4d": 15, "Ga 4p": 14, "As 4p": 13, "La 4f": 3, "Ga 4s": 2, "As 4s": 1, "the rest": 5}, "states_at_the_fermi_level_per_eV_per_atom_of_its_element": {"La 5d": 0.78, "La 4f": 0.11, "Ni 3d": 1.15, "Rh 4d": 0.6, "Ga 4s": 0.062, "Ga 4p": 0.57, "As 4s": 0.034, "As 4p": 0.52}}, "structure": {"origin_choice": 2, "cell": {"a": 4.2, "c": 10.159}, "sites": [["La", "2c", 0.25, 0.25, 0.2352], ["Ni", "2a", 0.75, 0.25, 0], ["Rh", "2c", 0.25, 0.25, 0.6349], ["Ga", "2b", 0.75, 0.25, 0.5], ["As", "2c", 0.25, 0.25, 0.8809]], "relaxed_in": "r²SCAN", "starting_structure": "a calculated one from the Open Quantum Materials Database"}, "ground_state": {"method": "r²SCAN", "program": "our DFT code", "energy_above_hull_meV_per_atom": 121, "magnetic_order": "none"}, "notes_on_the_results": {"notes": ["Part of La 5d lies far down, among the s bands, which pull its lower mark down to −8.1 eV, so that isn't given as a value.", "Part of Ga 4p lies far down, among the s bands, which pull its lower mark down to −7.4 eV, so that isn't given as a value.", "Within 1.5 eV of the Fermi level the density of states, per eV and atom and averaged over about 0.1 eV, is highest (1.84) at the lower end of that range. Within 1.5 eV of the Fermi level it is lowest (0.34) at +0.60 eV."]}, "run_times": {"this_property": ["Our DFT code, r²SCAN single point with density of states (10 atoms, 324 k-points, 1,792-point k-mesh for the density of states): 17 s on 16 vCPUs (AMD EPYC)."]}}